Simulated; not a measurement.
{"formula": "La2MgTiO6", "space_group": "P2_1/c", "property": "relaxed structure and ground state", "method": {"name": "PBE0", "program": "dft", "in_general": "The crystal is relaxed with density functional theory in a plane-wave PAW code, using PBE0, a hybrid functional with a quarter of exact exchange, with spin. DFT starts from a learned potential's guess (PET-MAD or PET-OMat) where that lies near the starting structure, and from the starting structure too where the guess goes far. A few collinear magnetic orders are tried wherever a moment survives, and the relaxation keeps the starting symmetry unless such an order lowers it. All this is at 0 K, for perfectly ordered crystals, without zero-point energy, spin–orbit coupling, a Hubbard U or long-range dispersion forces. Here r²SCAN relaxes each crystal first and searches its magnetic orders. PBE0 then relaxes it again on a coarser k-mesh, and its energy is corrected to the usual mesh by the change that r²SCAN shows between the two. In HSE06, where we tested it, that leaves an error of about 2 meV per atom in an insulator, and up to 20 in a metal. Where both functionals give a crystal no moments and a gap of over 0.15 eV, and r²SCAN shows that the coarser mesh displaces its structure, that is corrected in the same way."}, "structure": {"cell": {"a": 5.54, "b": 5.588, "c": 9.6, "beta": 125.16}, "sites": [["La", "4e", 0.2571, 0.0354, 0.7495], ["Mg", "2a", 0, 0, 0], ["Ti", "2d", 0.5, 0, 0.5], ["O", "4e", 0.1788, 0.0193, 0.2579], ["O", "4e", 0.2637, 0.7064, 0.0411], ["O", "4e", 0.3373, 0.2209, 0.0432]], "relaxed_in": "PBE0", "starting_structure": "a measured one from the Crystallography Open Database", "before_relaxation": {"space_group": "P2_1/c", "cell": {"a": 5.547, "b": 5.562, "c": 9.603, "beta": 125.24}, "sites": [["La", "4e", 0.2562, 0.0296, 0.7504], ["Mg", "2a", 0, 0, 0], ["Ti", "2d", 0.5, 0, 0.5], ["O", "4e", 0.1819, 0.0136, 0.2556], ["O", "4e", 0.2623, 0.7013, 0.0328], ["O", "4e", 0.3345, 0.2379, 0.0552]]}}, "values": {"volume_Å3_per_atom": 12.15, "density_g_per_cm3": 6.1, "band_gap_eV": 5.77, "least_direct_gap_eV": 5.77, "magnetic_order": "none"}, "measured": ["Measured at an unlisted temperature: a = 5.547 Å, b = 5.562 Å, c = 9.603 Å and β = 125.24° (Lee et al., Journal of Materials Science. Letters 19, 131, 2000; COD 1521493). The relaxed volume is 0.4% larger. In the measured cell, the relaxed fractional coordinates put every atom within 0.16 Å of its measured place."], "notes_on_the_results": {"notes": ["Relaxed La₂MgTiO₆: space group P2_1/c, 20 atoms in the primitive cell, 12.15 Å³ per atom, 6.10 g/cm³", "Neighbours: La has 10 O (8 at 2.39 to 2.79 and 2 at 3.14 to 3.18 Å) [2 more O at 3.33 to 3.34 Å]. Mg has 6 O (4 at 2.07 and 2 at 2.08 Å) [MgO₆ octahedron]. Ti has 6 O (4 at 1.95 and 2 at 1.96 Å) [TiO₆ octahedron]. O1 has 1 Ti at 1.95 Å, 1 Mg at 2.07 Å and 4 La (2 at 2.39 to 2.54 and 2 at 3.14 to 3.18 Å). O2 has 1 Ti at 1.95 Å, 1 Mg at 2.08 Å and 3 La (1 at 2.43, 1 at 2.65 and 1 at 2.78 Å). O3 has 1 Ti at 1.96 Å, 1 Mg at 2.07 Å and 3 La (1 at 2.43, 1 at 2.64 and 1 at 2.79 Å). The shortest La–Mg distance is 3.25 Å, La–Ti 3.26 Å, La–La 3.88 Å and Mg–Ti 3.92 Å.", "Formation energy: −3.430 eV per atom, from double hcp La (space group P6_3/mmc), hcp Mg (space group P6_3/mmc), ω-Ti (space group P6/mmm; PBE0 puts this form 12 meV per atom lower than hcp Ti) and O₂ molecules.", "Magnetism: no moments.", "r²SCAN had relaxed the crystal to 12.21 Å³ per atom.", "Band gap (PBE0): 5.77 eV, direct, at Γ. On this structure r²SCAN's gap is 3.75 eV, and direct."]}, "run_times": {"this_calculation": ["r²SCAN single point, 2 runs (20 atoms): 5 s (18 k-points) and 57 s (36 k-points, spin-polarised) on 4 vCPUs.", "r²SCAN single point, 2 runs (20 atoms, 150 k-points): 6 to 10 s each on 16 vCPUs (AMD EPYC).", "r²SCAN relaxation (20 atoms, 36 k-points, 7 steps): 77 s on 4 vCPUs (Intel Xeon 6975P-C).", "PBE0 relaxation (20 atoms, 18 k-points, 7 steps): 2.9 min on 16 vCPUs (AMD EPYC).", "r²SCAN single point with band energies (20 atoms, 36 k-points, bands at 91 k-points): 7 s on 16 vCPUs (AMD EPYC).", "r²SCAN single point with band energies (20 atoms, 36 k-points, bands at 15 k-points): 11 s on 4 vCPUs (AMD EPYC).", "PBE0 single point with band energies (20 atoms, 24 k-points, bands at 3 k-points): 3.9 min on 16 vCPUs (AMD EPYC).", "Together these used 2.1 vCPU-hours."]}}